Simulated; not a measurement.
{"formula": "LaNb8O14", "space_group": "Pbam", "property": "band gap", "method": {"name": "HSE06, without phonons or spin–orbit coupling", "program": "dft", "known_error": "In our tests HSE06 closed several narrow gaps, of up to 0.3 eV, and an optical one of 0.75 eV. A zero can also be false where the real crystal has a lower symmetry."}, "notes": ["The calculation keeps the crystal's symmetry, so it could miss a gap that needs orbitals or charges to order, or atoms to pair."], "values": {"band_gap_eV": 0.0}, "structure": {"cell": {"a": 9.158, "b": 10.304, "c": 5.978}, "sites": [["La", "2a", 0, 0, 0], ["Nb", "4g", 0.1199, 0.3359, 0], ["Nb", "4h", 0.1149, 0.8355, 0.5], ["Nb", "8i", 0.1258, 0.5765, 0.2307], ["O", "2b", 0, 0, 0.5], ["O", "2d", 0, 0.5, 0.5], ["O", "4g", 0.2286, 0.147, 0], ["O", "4h", 0.2339, 0.6804, 0.5], ["O", "8i", 0.0042, 0.7537, 0.2446], ["O", "8i", 0.2334, 0.9168, 0.2408]], "relaxed_in": "r²SCAN", "starting_structure": "a calculated one from the Materials Project"}, "ground_state": {"method": "r²SCAN", "program": "dft", "energy_above_hull_meV_per_atom": 14, "band_gap_eV": 0.0, "magnetic_order": "none"}, "notes_on_the_results": {"notes": ["The remaining notes are on the crystal's structure and ground state.", "The ground state's Fermi level lies about 0.4 eV above a gap of about 0.5 eV, with 2 electrons between them for every 46 atoms."]}, "run_times": {"this_property": ["HSE06 single point with band energies (46 atoms, 45 k-points, bands at 13 k-points): 76 s on 32 vCPUs (AMD EPYC).", "HSE06 single point (46 atoms, 45 k-points): 42 s on 32 vCPUs (AMD EPYC).", "Together these used 63 vCPU-minutes."]}}